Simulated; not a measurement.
{"formula": "MnCo3", "space_group": "P4/mmm", "property": "magnetic ground state among collinear orders", "method": {"name": "r²SCAN", "program": "dft", "known_error": "On metals of V to Ni other than oxides and halides in our tests, it told rightly whether a magnet has a net moment or is an antiferromagnet in 82 of 96, made strong magnets' net moments 14% too large on average, and gave moments to 13 of 22 that have no magnetic order. Its competing phases and elements may have used any of our builds. Put on one zero, their energies agreed within 0.13 meV per atom in nine of ten, but about one magnetic run in fifty ended in another state."}, "notes": ["The moments are spins alone, and a site's is that within a sphere whose radius is about 0.4 of its atom's shortest bond.", "A label such as Co1 counts that element's sites, in the structure's order.", "Moments that are too large can reverse the polarisation's sign, as they do in iron.", "r²SCAN puts the magnetic metals Cr, Fe and Co too low in energy beside many of their compounds, so one that has been made can seem unstable, most of all where that element is among its competing phases.", "In our tests r²SCAN made most magnetic metals' net moments too large, a few by over half. A weak moment can be several times too large, and even a large one may not be real."], "caution": "Some of these results are doubtful; see the notes after them.", "structure": {"cell": {"a": 2.833, "c": 5.775}, "sites": [["Mn", "1a", 0, 0, 0], ["Co", "1b", 0, 0, 0.5], ["Co", "2h", 0.5, 0.5, 0.2647]], "relaxed_in": "r²SCAN", "starting_structure": "a calculated one from the Alexandria database"}, "values": {"magnetic_order": "ferromagnetic", "kind_of_order_is_decided_in_this_method": true, "net_moment_μB_per_formula_unit": 9.18, "magnetisation_T": 2.31, "site_moments_μB": {"Mn": 3.45, "Co1": 2.15, "Co2": 1.97}, "spin_polarisation_at_fermi_level_percent": -59, "list_of_orders": [{"order": "parallel spins", "energy_meV_per_magnetic_atom": 0}, {"order": "spins opposed in none of the Co1–Co2 pairs at 2.42 Å, half of the Co2–Mn pairs at 2.52 Å and none of the Co2–Co2 pairs at 2.71 Å", "energy_meV_per_magnetic_atom": 142}, {"order": "spins opposed in half of the Co1–Co2 pairs at 2.42 Å, none of the Co2–Mn pairs at 2.52 Å and all of the Co2–Co2 pairs at 2.71 Å", "energy_meV_per_magnetic_atom": 190}, {"order": "Co opposed to Mn (spins opposed in none of the Co1–Co2 pairs at 2.42 Å, all of the Co2–Mn pairs at 2.52 Å and none of the Co2–Co2 pairs at 2.71 Å)", "energy_meV_per_magnetic_atom": 284}]}, "measured": ["Measured on Co0.75Mn0.25 (alloy, Fm-3m): ordered moment 0.21 μB (for Mn, average moment).", "Measured on Co0.75Mn0.25 (alloy, Fm-3m): saturation moment per atom 0.5 μB (magnetisation)."], "ground_state": {"method": "r²SCAN", "program": "dft", "energy_above_hull_meV_per_atom": 3}, "notes_on_the_results": {"notes": ["By their coarse meshes of k-points, the list's energies can be several meV off.", "The polarisation is averaged over about 0.1 eV, and is negative since it favours the minority spin.", "This is the lowest state found from 19 collinear starts. The list's distances and energies, per Mn or Co atom, are from rougher runs with fewer k-points, on the structure relaxed from parallel spins. With the two compared states relaxed and with the full k-points, the best other state lies 135 meV per Mn or Co atom higher. The list leaves out further states, from +265 up."]}}